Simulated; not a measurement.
{"formula": "ZrTiCo2Ir2Zn2", "space_group": "P-4m2", "property": "a calculation that gave no result", "of": {"calculation": "magnetocrystalline anisotropy", "settings": {"functional": "r2SCAN", "self-consistent": false}}, "method": {"name": "magnetocrystalline anisotropy, for the crystal as relaxed in r²SCAN", "program": "dft"}, "notes": ["The remaining notes are on the crystal's structure and ground state.", "r²SCAN puts the magnetic metals Cr, Fe and Co too low in energy beside many of their compounds, so one that has been made can seem unstable, most of all where that element is among its competing phases.", "r²SCAN can give a metal moments that are too large, or that the real one lacks, and can choose the wrong order."], "structure": {"cell": {"a": 4.247, "c": 6.272}, "sites": [["Zr", "1a", 0, 0, 0], ["Ti", "1c", 0.5, 0.5, 0.5], ["Co", "2g", 0, 0.5, 0.264], ["Ir", "2g", 0, 0.5, 0.7368], ["Zn", "1b", 0.5, 0.5, 0], ["Zn", "1d", 0, 0, 0.5]], "relaxed_in": "r²SCAN", "starting_structure": "a calculated one from the Open Quantum Materials Database"}, "ground_state": {"method": "r²SCAN", "program": "dft", "energy_above_hull_meV_per_atom": 67, "magnetic_order": "antiferromagnetic"}, "notes_on_the_results": {"notes": ["The anisotropy is not settled, since the spins' response to spin–orbit coupling comes out unstable. An unstable response may be the method's fault, or the calculated collinear order may be no minimum."]}, "run_times": {"this_calculation": ["r²SCAN single point with force-theorem magnetic anisotropy, stopped by an error, 3 runs (16 atoms, 200 k-points, spin-polarised): 3.4 to 8.1 min each on 16 vCPUs (Intel Xeon), summing to 15 min."]}}